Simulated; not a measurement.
{"formula": "MgF2", "space_group": "P4_2/mnm", "property": "the gap, split-off energies, and Rashba and valley splittings of an insulator", "method": {"name": "a study of the band edges with spin–orbit coupling, starting from the crystal as relaxed in r²SCAN", "program": "dft", "settings": {"functional": "r2SCAN"}, "run_in": "r²SCAN with spin–orbit coupling", "as_run": ["The DFT code calculated the crystal again in r²SCAN with spin–orbit coupling, self-consistently and with no atom moved."], "in_general": "The DFT code finds the band edges self-consistently with spin–orbit coupling, on the ground state's structure. A Rashba or other linear coefficient is half the slope at which the spins' branches part, from where time reversal joins them. In r²SCAN, split-off energies lie typically 5% under the measurements in Carrier and Wei (arXiv:cond-mat/0403409). One giant Rashba splitting matches Sakano's photoemission (arXiv:1205.3005). The gaps are too narrow. The DFT code gives the levels and spins. Our own scripts take their differences and slopes, and take the crystal field out of a split-off energy by Hopfield's model."}, "notes": ["The DFT code calculated the crystal again in r²SCAN with spin–orbit coupling, self-consistently and with no atom moved.", "The crystal has an inversion, which with time reversal keeps every level twofold, so no band's spins are split."], "values": {"band_gap_with_spin–orbit_coupling_in_r²SCAN_in_eV": 8.07, "split-off_energy_of_the_valence_edge_in_r²SCAN_in_eV": null, "spin_splitting_at_the_valence_edge_in_r²SCAN_in_meV": 0, "linear_coefficient_of_the_valence_edge's_spin_splitting_in_r²SCAN_in_eV_Å": 0, "share_of_Rashba's_pattern_in_the_valence_edge's_spins_in_r²SCAN_in_%": 0, "share_of_the_valence_edge's_spins_on_one_axis_in_r²SCAN_in_%": null, "overall_share_of_the_valence_edge's_spins_on_one_axis_in_r²SCAN_in_%": null, "split-off_energy_of_the_conduction_edge_in_r²SCAN_in_eV": null, "spin_splitting_at_the_conduction_edge_in_r²SCAN_in_meV": 0, "linear_coefficient_of_the_conduction_edge's_spin_splitting_in_r²SCAN_in_eV_Å": 0, "share_of_Rashba's_pattern_in_the_conduction_edge's_spins_in_r²SCAN_in_%": 0, "share_of_the_conduction_edge's_spins_on_one_axis_in_r²SCAN_in_%": null, "overall_share_of_the_conduction_edge's_spins_on_one_axis_in_r²SCAN_in_%": null, "valley_splitting_of_the_valence_edge_in_r²SCAN_in_meV": 0}, "structure": {"cell": {"a": 4.622, "c": 3.047}, "sites": [["Mg", "2a", 0, 0, 0], ["F", "4f", 0.3029, 0.3029, 0]], "relaxed_in": "r²SCAN", "starting_structure": "a measured one from the Crystallography Open Database"}, "notes_on_the_results": {"notes": ["Band gap with the coupling: 8.07 eV, direct, at Γ, against 8.07 eV without it.", "Without the coupling, neither edge is a threefold level that lies clear of the other bands, so no split-off energy is given."]}, "run_times": {"this_calculation": ["r²SCAN+SOC single point with band energies (6 atoms, 128 k-points, with a search for the band edges over many further k-points): 8 s on 16 vCPUs (Intel Xeon)."]}}